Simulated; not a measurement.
{"formula": "NbVPt2", "space_group": "P4/mmm", "property": "vacancy", "of": {"defect": "Nb vacancy", "charge": 0}, "method": {"name": "r²SCAN supercell, relaxed in a fixed cell", "program": "dft", "known_error": "In 25 pure metals the vacancy's energy was 0.3 eV from the measured one on average and up to 1.1 eV off; no alloy or metallic compound was checked, and of magnetic compounds only two oxides, whose O vacancies were 0.3 and 0.9 eV too high."}, "notes": ["The values leave out spin–orbit coupling."], "values": {"formation_energy_with_its_atom_put_in_its_element_eV": null, "element_as": null, "change_of_net_moment_muB": null}, "structure": {"cell": {"a": 3.872, "c": 4.029}, "sites": [["Nb", "1a", 0, 0, 0], ["V", "1c", 0.5, 0.5, 0], ["Pt", "2e", 0, 0.5, 0.5]], "relaxed_in": "r²SCAN", "starting_structure": "a calculated one from the Alexandria database"}, "ground_state": {"method": "r²SCAN", "program": "dft", "energy_above_hull_meV_per_atom": 42, "magnetic_order": "none"}, "notes_on_the_results": {"notes": ["Its energy isn't settled. It changes the moments of atoms over 5.5 Å away by up to 0.9 μB, so either its own holes or electrons have settled far from it, or the whole supercell has turned magnetic. In a supercell of 48 atoms that repeats every 9.5 Å, the calculation gave 2.21 eV for the vacancy, against bcc Nb (space group Im-3m). The cell's net moment changed by 0.96 μB. A lone vacancy's energy in this crystal may be very different, so nothing here counts as a value. A learned potential (PET-OMat) gave DFT its first guess."]}, "run_times": {"this_property": ["The learned potential PET-OMat, relaxations of a supercell with a vacancy (47 atoms, 1 defect position): 21 s on 16 vCPUs (Intel Xeon).", "r²SCAN relaxation in a fixed cell, 3 runs (3×3×3 k-mesh): from 32 s (47 atoms, 4 steps) to 89 s (47 atoms, spin-polarised, 5 steps) on 16 vCPUs (AMD EPYC), summing to 2.6 min.", "r²SCAN single point, 3 runs (47 atoms, spin-polarised): from 57 s (3×3×3 k-mesh) to 7.1 min (216 k-points) on 16 vCPUs (AMD EPYC), summing to 9.3 min.", "r²SCAN single point, 2 runs (4 atoms): 7 s (324 k-points) and 36 s (2,592 k-points) on 4 vCPUs (Intel Xeon).", "Together these used 3.3 vCPU-hours.", "Its runs, timed or not, include those on the perfect crystal, but not any shared ones behind its element's energy."]}}